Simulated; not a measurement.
{"formula": "LuPb3", "space_group": "Pm-3m", "property": "optical response and colour of a metal", "method": {"name": "r²SCAN", "program": "dft", "known_error": "In our tests on 21 metals, its reflectance near 633 nm missed the measured one by 4 percentage points in the median, but by 19 to 28 in copper, TiN and AuAl₂, and in an earlier test by 38 in VN."}, "notes": ["The spectrum is that of independent particles, without local fields or spin–orbit coupling. The free electrons' damping isn't calculated, but taken as 0.1 eV. The transitions between bands are smeared by 0.1 eV, and their lifetimes, which would smooth peaks and dips, are left out.", "A reflectance is a flat surface's at normal incidence, and the colour is that of its mirror reflection in daylight. They and ε are means over polarisations. The film is free-standing and has that mean ε, and the sunlight is AM1.5G. The sphere is far smaller than the wavelength, and a value for a range is a mean over photon energy.", "The lowest plasmon is taken as the first energy at which ε₁ rises through zero with an ε₂ under 2, or under 5 if that zero is sharp. The strongest peak of energy loss can lie far higher. Over 8 eV ε₁ often grazes zero, so the plasmon can be many eV wide, and another zero could have counted. Its energy hasn't been tested against measurement.", "The remaining notes are on the crystal's structure and ground state.", "The measured crystal that matches it was made under high pressure, and may be only metastable at normal pressure."], "structure": {"cell": {"a": 4.826}, "sites": [["Lu", "1a", 0, 0, 0], ["Pb", "3c", 0, 0.5, 0.5]], "relaxed_in": "r²SCAN", "starting_structure": "a measured one from the Crystallography Open Database"}, "values": {"unscreened_plasma_energy_of_free_electrons_eV": 7.09, "lowest_plasmon_eV": 13.29, "interband_onset_eV": null, "reflectance_percent": {"450 nm": 67, "550 nm": 71, "633 nm": 74, "650 nm": 74}, "permittivity_at_633_nm": {"ε1": -18, "ε2": 22}, "interband_ε2": {"0.5 eV": 82, "0.75 eV": 46, "1 eV": 47, "1.25 eV": 42, "1.5 eV": 35, "2 eV": 20, "3 eV": 12, "5 eV": 5.1}, "plasmonic_quality_−ε1/ε2_at_633_nm": 0.85, "colour_CIELAB": {"L*": 87, "a*": 1, "b*": 3, "C*": 3}, "sunlight_absorbed_by_an_opaque_piece_percent": 25, "daylight_through_a_10_nm_film_percent": 19, "absorption_of_a_small_sphere_in_water_um2_per_um3": {"400 to 700 nm": 13, "700 to 1350 nm": 2.7}, "mean_interband_ε2_from_800_to_2500_nm": 46}, "ground_state": {"method": "r²SCAN", "program": "dft", "energy_above_hull_meV_per_atom": 42, "magnetic_order": "none"}, "notes_on_the_results": {"notes": ["With the transitions between bands, the lowest plasmon lies at 13.29 eV, where the mean ε₁ rises through zero and ε₂, with the free electrons' part, is 0.36.", "The mean ε₂ of the transitions between bands is already over 1 at 0.3 eV, the lowest energy that is looked at, so no onset is given. A clear window, in which it stays under 1 just above the plasmon, is looked for only where the plasmon lies under 5 eV.", "The absorption of a small sphere of it in water has no strong, clear peak between 0.5 and 5 eV, but rises to 65 μm² per μm³ by 5 eV. The sphere's plasmon needs ε₁ near −3.5 and a small ε₂."]}, "run_times": {"this_property": ["r²SCAN single point with independent-particle optics (4 atoms, 9×9×9 k-mesh, 37 empty bands): 2.0 min on 4 vCPUs (AMD EPYC)."]}}